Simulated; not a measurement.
{"formula": "SrNbO3", "space_group": "Pm-3m", "property": "dilute substitutional solute", "of": {"solute": "Mn"}, "method": {"name": "r²SCAN supercell, relaxed in a fixed cell and corrected for its strain", "program": "dft", "known_error": "In pure non-magnetic metals, plain r²SCAN missed 22 measured heats of solution by 0.13 eV on average and up to 0.5, 32 changes of volume by 0.6 Å³ and up to 3.8, with transition metals' the worst, and 18 bindings with a vacancy by 0.07 eV and up to 0.2, and all three heats at saturation were 0.3 to 0.7 eV too high; no compound was checked."}, "notes": ["One atom of Mn took the place of one of Nb or Sr or O in a supercell of 60 atoms that repeats every 9.9 Å, and the atoms were relaxed in the fixed cell. Each of three unlike sites was calculated.", "The remaining notes are on the crystal's structure and ground state.", "A measured crystal that otherwise matches it is reported with a distortion to a lower symmetry, which the calculated one lacks."], "structure": {"cell": {"a": 4.038}, "sites": [["Sr", "1a", 0, 0, 0], ["Nb", "1b", 0.5, 0.5, 0.5], ["O", "3c", 0, 0.5, 0.5]], "relaxed_in": "r²SCAN", "starting_structure": "a calculated one from the Materials Project"}, "values": {"replaces": "Nb", "heat_of_solution_from_its_element_eV": 0.42, "chemical_potential_of_the_replaced_atom_for_that_heat_from_its_element_eV": -0.12, "heat_of_solution_at_saturation_eV": 0.42, "change_of_volume_Å3_per_solute_atom": -0.8, "solute_moment_μB": 4.1}, "ground_state": {"method": "r²SCAN", "program": "dft", "energy_above_hull_meV_per_atom": 4, "magnetic_order": "none"}, "notes_on_the_results": {"notes": ["Its heat of solution on Nb is 0.42 eV, counted from antiferromagnetic δ-Mn (space group Im-3m, lower in r²SCAN than its usual form). That is for the growth of the host that favours the solute most, with a chemical potential, counted from the element at 0 K, of −0.12 eV for Nb, in equilibrium with solid Sr₄Nb₂O₉ from the Materials Project, solid Sr₇Nb₆O₂₁ from the Materials Project and solid SrNb₂O₄ from the Materials Project. The heat would be 3.04 eV on Sr and 5.73 eV on O, in the growth that favours each. None of the compounds of Mn that were calculated would form first in that growth, so the heat at saturation is the same. The higher the heat at saturation, the less dissolves.", "With the Mn on Nb, relaxing moves the nearest atoms: 6 O by 0.10 Å outwards on average. The Mn stays on the site, and as nearest neighbours has 6 O at 2.11 to 2.14 Å. By the cell's stress and the host's bulk modulus, each atom of Mn would shrink the crystal by 0.8 Å³, or 6% of a mean atom's volume. The solute is set against the supercell relaxed without it, which lies 0.15 eV under the undistorted crystal. The Mn has a moment of 4.06 μB. A real solute's may fluctuate or be screened, which this calculation can't show, and its size and heat depend on it. The cell has a net moment of 4.33 μB, along the solute's.", "On Sr the Mn would change the volume by −2.1 Å³, ends 0.98 Å off the site, has a moment of 3.92 μB, and has 4 O at 2.17 to 2.22 Å. On O it would change the volume by +11.9 Å³, ends 0.57 Å off the site, has a moment of 2.10 μB, and has 2 Nb at 2.13 Å.", "No site between the atoms was calculated. Each cell was relaxed again after the Mn had been pushed 0.3 Å off its place, so that no symmetry could hold it. That lowered the cell's energy by 0.67 eV for the lone Mn on Sr and 0.55 eV for the lone Mn on O, and the results above are for those forms. A lower form may still have been missed. Zero-point motion and the entropy of vibrations are left out."]}, "run_times": {"this_property": ["Choice of a supercell: 2 s on 16 vCPUs (AMD EPYC).", "r²SCAN single point (5 atoms, 2,304 k-points): 15 s on 4 vCPUs (AMD EPYC).", "r²SCAN single point, 2 runs (5 atoms, 2,304 k-points): 23 to 24 s each on 4 vCPUs (AMD EPYC).", "r²SCAN single point, 13 runs (60 atoms): from 29 s (3×3×3 k-mesh, spin-polarised) to 10 min (192 k-points, spin-polarised) on 16 vCPUs (AMD EPYC), summing to 46 min.", "r²SCAN relaxation in a fixed cell, 14 runs (60 atoms, 3×3×3 k-mesh): from 26 s (4 steps) to 6.6 min (spin-polarised, 19 steps) on 16 vCPUs (AMD EPYC), summing to 26 min.", "Together these used 19 vCPU-hours.", "Its runs, timed or not, include those on the perfect crystal, but not any shared ones behind its elements' energies and its competing phases."]}}